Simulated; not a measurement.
{"formula": "AgCrS2", "space_group": "R3m", "property": "vacancy", "of": {"defect": "S vacancy", "site": ["S", "3a", 0, 0, 0.4206], "charge": 0}, "method": {"name": "r²SCAN supercell, relaxed in a fixed cell", "program": "dft", "known_error": "In 25 pure metals the vacancy's energy was 0.3 eV from the measured one on average and up to 1.1 eV off, and five vacancies other than O's in compounds with a gap were 0.2 to 1.1 eV too low; no alloy or metallic compound was checked, and of magnetic compounds only two oxides, whose O vacancies were 0.3 and 0.9 eV too high."}, "notes": ["It is in an antiferromagnetic supercell of 72 atoms that repeats every 10.6 Å.", "In the compound the chemical potential of S is at most its element's, and wherever it is lower, the vacancy costs less by as much.", "Only the neutral defect was calculated, though in a crystal with a gap a charged one may cost less.", "An element's sites are numbered in the order in which the structure lists them.", "The remaining notes are on the crystal's structure and ground state.", "A real form can lie above another if it is made at high pressure or temperature. DFT can also misrank two forms, as r²SCAN puts rutile above anatase, and hcp Co above bcc.", "r²SCAN can choose the wrong magnetic order, or give one to a crystal that really has none."], "caution": "The crystal's structure or ground state is in some doubt; see the notes after the results.", "structure": {"cell": {"a": 3.529, "c": 20.387}, "sites": [["Ag", "3a", 0, 0, 0], ["Cr", "3a", 0, 0, 0.1537], ["S", "3a", 0, 0, 0.4206], ["S", "3a", 0, 0, 0.8816]], "relaxed_in": "r²SCAN", "starting_structure": "a measured one from the Crystallography Open Database"}, "values": {"formation_energy_with_its_atom_put_in_its_element_eV": 2.65, "the_same_with_no_atom_moved_eV": 3.22, "element_as": "orthorhombic S₈ (space group Fddd)", "change_of_net_moment_muB": 0.0}, "ground_state": {"method": "r²SCAN", "program": "dft", "energy_above_hull_meV_per_atom": 13, "magnetic_order": "antiferromagnetic"}, "notes_on_the_results": {"notes": ["Of the sites that DFT relaxed, the cheapest is S1.", "Relaxing moves the nearest atoms: 3 Cr by 0.03 Å outwards; 3 Ag by 0.46 Å inwards. The distances that shorten by 0.4 Å or more, to under 3.6 Å, are 3 Ag–Ag from 3.53 to 2.79 Å.", "The crystal's gap in r²SCAN is 1.44 eV, and the vacancy leaves no level deep in it, and no free electrons or holes. Its empty levels lie down to about 0.3 eV under the conduction band, and its filled levels lie up to about 0.2 eV above the valence band, so any electrons that it frees lie there or lower.", "The vacancy is set against the supercell relaxed without it, which lies 0.11 eV under the undistorted crystal. One S lies 8.7 Å away, about as far as the supercell reaches, yet its bond to one Ag, which is 7.4 Å from the defect, goes from 2.71 to 2.86 Å. So the distortion may be that of the defect and its copies together, and a lone one's may differ. A learned potential (PET-OMat) finds the crystal itself ready to distort, as DFT does, so DFT started from the undistorted crystal. Other minima weren't looked for, and one may be lower. Also relaxed: S2, 0.22 eV higher (its largest move is Ag's 1.81 Å and its shortest new contact is Ag–Cr at 2.77 Å).", "The remaining notes are on the crystal's structure and ground state.", "The crystal lies 13 meV per atom above another structure of this formula, one built by analogy with a form of AuCrS₂, in space group R-3m.", "Without a U, the gap in r²SCAN of a compound with moments on an open d shell can be several times too narrow."]}, "run_times": {"this_property": ["The learned potential PET-OMat, relaxations of a supercell with a vacancy (71 atoms, 2 defect positions): 98 s on 16 vCPUs (Intel Xeon).", "r²SCAN relaxation in a fixed cell, 3 runs (6 k-points, spin-polarised): from 2.1 min (72 atoms, 14 steps) to 3.8 min (71 atoms, 17 steps) on 16 vCPUs, summing to 8.7 min.", "r²SCAN single point, 2 runs (8 atoms, spin-polarised): 11 s (54 k-points) and 18 s (162 k-points) on 4 vCPUs (Intel Xeon).", "r²SCAN single point, 3 runs (spin-polarised): from 28 s (71 atoms, 6 k-points) to 2.8 min (72 atoms, 18 k-points) on 16 vCPUs, summing to 4.8 min.", "Together these used 4.1 vCPU-hours.", "Its runs, timed or not, include those on the perfect crystal, but not any shared ones behind its element's energy."]}}